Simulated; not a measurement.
{"formula": "FeAlH3", "space_group": "Cmcm", "property": "relaxed structure and formation energy", "method": {"name": "r²SCAN+rVV10", "program": "dft", "known_error": "On layered crystals in our tests, it missed measured formation enthalpies by 0.08 eV per atom and volumes by 1.9% on average. Its competing phases and elements may have used any of our builds. Put on one zero, their energies agreed within 0.13 meV per atom in nine of ten, but about one magnetic run in fifty ended in another state."}, "notes": ["A learned potential took the relaxation's first steps, and DFT finished it. No distortion of lower symmetry was looked for, except any that an order of spins or orbitals brings, so the crystal may be unstable against one.", "The hull is built from a list of measured and predicted phases of these elements, in the same method. Most of those were relaxed by a learned potential and then loosely by DFT, which in a few left the potential's cell as it was.", "In our tests the cohesive energies of 22 transition metals missed by 0.4 eV per atom on average, and a compound carries its elements' errors in proportion.", "The formation energy leaves out zero-point energy, which matters with so much hydrogen.", "A label such as H1 counts that element's sites, in the structure's order.", "The formation energy is relative to ferromagnetic bcc Fe, fcc Al and H₂ molecules.", "Our list of phases has no other structure of this formula, so none was compared."], "caution": "Some of these results are doubtful; see the notes after them.", "values": {"formation_energy_eV_per_atom": -0.036, "energy_above_hull_meV_per_atom": 86, "cohesive_energy_eV_per_atom": 3.17, "band_gap_eV": 0.31, "gap_is_direct": false, "least_direct_gap_eV": 0.32, "density_g_per_cm3": 3.95, "volume_Å3_per_atom": 7.23, "magnetic_order": "none", "dimensions_of_bonding": 2, "is_polar": false, "nearest_neighbours_Å": {"Fe–H": 1.53, "Al–H": 2.11}, "neighbours": {"Fe": "4 H (2 at 1.53 and 2 at 1.60 Å), 6 Al (2 at 2.46 and 4 at 2.48 Å) and 4 Fe (2 at 2.80 and 2 at 2.91 Å)", "Al": "6 H (4 at 2.11 and 2 at 2.20 Å) and 6 Fe (2 at 2.46 and 4 at 2.48 Å)", "H1": "2 Fe at 1.60 Å (122° apart) and 2 Al at 2.20 Å", "H2": "1 Fe at 1.53 Å and 2 Al at 2.11 Å"}, "shortest_distances_of_other_pairs_Å": {"Al–Al": 2.8}, "lowest_mixture_of_other_formulas": [{"formula": "FeAl2H8", "space_group": "C2/m", "share_of_atoms": 0.733, "formation_energy_eV_per_atom": -0.106, "structure_is_by_analogy": true}, {"formula": "Fe2Al", "space_group": "P-3m1", "share_of_atoms": 0.2, "formation_energy_eV_per_atom": -0.222, "structure_is_from": "Alexandria"}, {"formula": "H2", "space_group": "I4/mmm", "share_of_atoms": 0.067, "formation_energy_eV_per_atom": -0.004, "structure_is_from": "the Materials Project"}], "energy_above_that_mixture_meV_per_atom": 86}, "structure": {"cell": {"a": 2.801, "b": 12.616, "c": 4.09}, "sites": [["Fe", "4c", 0, 0.0819, 0.25], ["Al", "4c", 0, 0.4212, 0.25], ["H", "4c", 0, 0.643, 0.25], ["H", "8f", 0, 0.1731, 0.0037]], "relaxed_in": "r²SCAN+rVV10", "before_relaxation": {"source": "a calculated one from the Alexandria database", "space_group": "Cmcm", "cell": {"a": 2.813, "b": 12.926, "c": 4.107}, "sites": [["Fe", "4c", 0, 0.0814, 0.25], ["Al", "4c", 0, 0.4229, 0.25], ["H", "4c", 0, 0.6447, 0.25], ["H", "8f", 0, 0.1718, 0.0049]]}}, "notes_on_the_results": {"notes": ["With a gap as narrow as this crystal's, r²SCAN+rVV10 can put the wrong valley lowest, as it does in Ge.", "Through its 4 H, Fe shares edges with 4 Al, and corners with 2 Fe (Fe–H–Fe 122°). Through its 6 H, Al shares edges with 4 Fe and 2 Al, and corners with 2 Al (Al–H–Al 137°).", "The strongest bonds, judged by their lengths, form layers, and the shortest contact between those is H–H at 2.39 Å.", "No moments survive from a start with parallel spins.", "The band gap is indirect, from a point near k = (0.47, 1, 0) to a point near k = (0.48, 0, 0). At their nearest, the two edges' k-points lie 0.11 Å⁻¹ apart. The least direct gap lies at the zone-boundary point k = (0.5, 0.5, 0). Here k is in the reciprocal axes of the conventional cell.", "In r²SCAN+rVV10, a gap as narrow as this crystal's is often half the real one, or less."]}, "run_times": {"relaxation_and_ground_state": ["The learned potential PET-OMat, first guess at the structure, which DFT may not use (10 atoms): 8 s on 4 vCPUs (AMD EPYC).", "r²SCAN+rVV10 single point, 2 runs (10 atoms): 10 s (120 k-points, spin-polarised) and 12 s (640 k-points) on 4 vCPUs (Intel Xeon).", "r²SCAN+rVV10 relaxation, 2 runs (10 atoms): 6 s (560 k-points, 3 steps) and 9 s (240 k-points, 10 steps) on 16 vCPUs (Intel Xeon).", "r²SCAN+rVV10 single point with band energies (10 atoms, 336 k-points, bands at 291 k-points): 7 s on 16 vCPUs (Intel Xeon).", "r²SCAN+rVV10 single point with band energies (10 atoms, 336 k-points, bands at 20 k-points): 9 s on 4 vCPUs (Intel Xeon).", "Together these used 8.5 vCPU-minutes."]}}